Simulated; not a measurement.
{"formula": "V4O5(PO4)2", "space_group": "P1", "property": "magnetic ordering temperature, exchange couplings and magnons", "method": {"name": "r²SCAN+U (U = 1 eV on V) fit to collinear orders' energies, with a classical Monte Carlo", "program": "The DFT code and UppASD 6.0.2", "known_error": "On oxides and fluorides with a U it was mostly too low, and came within a quarter of the measured ordering temperature for 7 of 9 in our first test but only 1 of 11 in a second, where it gave 0.1 to 2 times the measured one, and it was far too high for a ferromagnetic iodide."}, "notes": ["The couplings are from the energies of collinear orders, with the relaxed crystal held. 101 runs were made, in cells of up to 38 atoms. The k-meshes have 24 to 48 points.", "The Curie–Weiss temperature is much rougher than an ordering temperature, and can have the wrong sign where couplings compete.", "A coupling's neighbours are the number of such pairs that an atom of its first site has, on average.", "With the same couplings, quantum spins S would have mean-field and Curie–Weiss temperatures (S + 1)/S times as large as these classical ones.", "With a U the couplings and magnons may still be too strong. Classical spins order too low, which can hide that in the temperature.", "An element's sites are numbered as they come in the structure.", "The remaining notes are on the crystal's structure and ground state.", "r²SCAN+U can choose the wrong magnetic order, or give one to a crystal that really has none.", "A U can give moments to a compound with one d electron that really has none, as it does the metal SrVO₃, and VO₂, whose ions really pair."], "structure": {"cell": {"a": 4.87, "b": 4.922, "c": 8.651, "alpha": 88.83, "beta": 79.67, "gamma": 80.52}, "sites": [["V", "1a", 0, 0, 0], ["V", "1a", 0.144, 0.2917, 0.3558], ["V", "1a", 0.3114, 0.4901, 0.7431], ["V", "1a", 0.4833, 0.7254, 0.4149], ["P", "1a", 0.5522, 0.5477, 0.0596], ["P", "1a", 0.8153, 0.9683, 0.6439], ["O", "1a", 0.0292, 0.9773, 0.4882], ["O", "1a", 0.0951, 0.1031, 0.158], ["O", "1a", 0.1599, 0.256, 0.846], ["O", "1a", 0.2733, 0.4635, 0.5264], ["O", "1a", 0.3633, 0.6866, 0.9426], ["O", "1a", 0.3632, 0.5603, 0.2286], ["O", "1a", 0.5022, 0.0337, 0.3329], ["O", "1a", 0.5772, 0.8039, 0.6212], ["O", "1a", 0.6454, 0.2462, 0.0142], ["O", "1a", 0.6863, 0.26, 0.696], ["O", "1a", 0.7937, 0.7004, 0.0683], ["O", "1a", 0.8259, 0.4939, 0.3701], ["O", "1a", 0.9795, 0.8167, 0.7673]], "relaxed_in": "r²SCAN+U (U = 1 eV on V)", "starting_structure": "a calculated one from the Materials Project"}, "values": {"curie_temperature_K": 54, "mean_field_temperature_K": 155, "curie_weiss_temperature_K": 149, "model_keeps_the_order": true, "magnon_bandwidth_meV": 154, "spin_wave_stiffness_meV_Å2": 69, "exchange_stiffness_pJ_per_m": 0.55, "mean_spins_with_what_they_induce_μB": {"V1": 1.0, "V2": 1.0, "V3": 1.0, "V4": 1.0}, "chief_couplings": [{"pair": "V2–V4", "distance_Å": 3.01, "neighbours": 1, "J_meV": 0.6}, {"pair": "V2–V4", "distance_Å": 3.08, "neighbours": 1, "J_meV": 2.0}, {"pair": "V2–V4", "distance_Å": 3.52, "neighbours": 1, "J_meV": 26.3}, {"pair": "V2–V4", "distance_Å": 4.55, "neighbours": 1, "J_meV": 0.13}, {"pair": "V3–V4", "distance_Å": 3.07, "neighbours": 1, "J_meV": 1.8}, {"pair": "V3–V4", "distance_Å": 4.63, "neighbours": 1, "J_meV": 1.8}, {"pair": "V3–V4", "distance_Å": 5.3, "neighbours": 1, "J_meV": -3.8}, {"pair": "V3–V4", "distance_Å": 6.46, "neighbours": 1, "J_meV": 0.05}, {"pair": "V3–V4", "distance_Å": 6.51, "neighbours": 1, "J_meV": 0.25}, {"pair": "V1–V3", "distance_Å": 3.36, "neighbours": 1, "J_meV": 0.42}, {"pair": "V1–V3", "distance_Å": 3.58, "neighbours": 1, "J_meV": 19.6}, {"pair": "V1–V3", "distance_Å": 4.67, "neighbours": 1, "J_meV": 0.1}, {"pair": "V1–V3", "distance_Å": 5.31, "neighbours": 1, "J_meV": 0.05}, {"pair": "V1–V3", "distance_Å": 7.18, "neighbours": 1, "J_meV": 0.04}, {"pair": "V1–V2", "distance_Å": 3.65, "neighbours": 1, "J_meV": 14.3}, {"pair": "V1–V2", "distance_Å": 4.75, "neighbours": 1, "J_meV": 0.08}, {"pair": "V1–V2", "distance_Å": 5.68, "neighbours": 1, "J_meV": 0.31}, {"pair": "V1–V2", "distance_Å": 6.22, "neighbours": 1, "J_meV": 0.14}, {"pair": "V1–V2", "distance_Å": 7.44, "neighbours": 1, "J_meV": 0.05}, {"pair": "V2–V3", "distance_Å": 3.77, "neighbours": 1, "J_meV": 4.0}, {"pair": "V2–V3", "distance_Å": 4.75, "neighbours": 1, "J_meV": 1.6}, {"pair": "V2–V3", "distance_Å": 5.18, "neighbours": 1, "J_meV": 0.18}, {"pair": "V2–V3", "distance_Å": 5.31, "neighbours": 1, "J_meV": 1.6}, {"pair": "V2–V3", "distance_Å": 6.56, "neighbours": 1, "J_meV": 0.11}, {"pair": "V1–V4", "distance_Å": 4.33, "neighbours": 1, "J_meV": 0.14}, {"pair": "V1–V4", "distance_Å": 4.69, "neighbours": 1, "J_meV": 0.1}, {"pair": "V1–V4", "distance_Å": 5.13, "neighbours": 1, "J_meV": 3.4}, {"pair": "V1–V4", "distance_Å": 5.29, "neighbours": 1, "J_meV": 0.06}, {"pair": "V1–V4", "distance_Å": 6.12, "neighbours": 1, "J_meV": 0.13}, {"pair": "V1–V4", "distance_Å": 6.3, "neighbours": 1, "J_meV": 0.06}, {"pair": "V1–V4", "distance_Å": 6.46, "neighbours": 1, "J_meV": 0.1}, {"pair": "V1–V1", "distance_Å": 4.87, "neighbours": 2, "J_meV": 0.34}, {"pair": "V1–V1", "distance_Å": 4.92, "neighbours": 2, "J_meV": 0.13}, {"pair": "V1–V1", "distance_Å": 6.33, "neighbours": 2, "J_meV": 0.17}, {"pair": "V3–V3", "distance_Å": 4.87, "neighbours": 2, "J_meV": 0.2}, {"pair": "V3–V3", "distance_Å": 4.92, "neighbours": 2, "J_meV": 0.19}, {"pair": "V4–V4", "distance_Å": 4.87, "neighbours": 2, "J_meV": -0.26}, {"pair": "V4–V4", "distance_Å": 4.92, "neighbours": 2, "J_meV": 0.11}, {"pair": "V4–V4", "distance_Å": 6.33, "neighbours": 2, "J_meV": 0.44}, {"pair": "V2–V2", "distance_Å": 4.92, "neighbours": 2, "J_meV": 0.22}]}, "ground_state": {"method": "r²SCAN+U", "program": "dft", "energy_above_hull_meV_per_atom": 0, "magnetic_order": "ferromagnetic"}, "notes_on_the_results": {"notes": ["They are fitted to E = −Σ J e·e over pairs of unit vectors, so a positive J favours parallel spins. There are 53 couplings, out to 7.4 Å, which take in those of longer bonds. Of the couplings, 13 are too small to tell from none, and taken as none. The fit has no separate term for 17 bonds within that reach, the shortest at 6.18 Å, so their couplings are either missing or taken in by others. The fit misses the energies by 0.03 meV per spin, where those energies span 35 meV per spin.", "All of one atom's couplings add up to: V1 +40.3, V2 +51.7, V3 +28.5, V4 +33.6 meV.", "In the model this order is stable against every small turn, so no spiral, canting or other order lies lower.", "The magnons are from linear spin-wave theory without anisotropy. Their stiffness is the geometric mean of three principal values that run from 28 to 180 meV Å².", "The remaining notes are on the crystal's structure and ground state.", "The gap depends on the magnetic order: on the k-points of the final runs in r²SCAN+U, an order with opposed spins at +2.3 meV per V has a gap about 0.3 eV wider than the given order's."]}, "run_times": {"this_property": ["r²SCAN+U single point, 101 runs (spin-polarised): from 11 s (19 atoms, 48 k-points) to 58 s (38 atoms, 30 k-points) on 16 vCPUs, summing to 49 min.", "UppASD, classical Heisenberg Monte Carlo temperature scan with the model's ground state and spin waves (4 spins and 40 couplings per cell, supercells of some thousands of spins): 19 s on 16 vCPUs (AMD EPYC).", "Together these used 13 vCPU-hours."]}}